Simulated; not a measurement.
{"kind": "the pinning of a ferroelectric domain wall by a point defect", "material": "ZrO₂", "phase": "the polar orthorhombic phase (Pca2₁), with its long axis a, its polar and spacer layers of oxygen stacked along b, and its polar axis c. Its non-polar parent is taken as the cubic fluorite", "condition": "on its own relaxed lattice", "wall": "180° wall on (100), with the tetragonal pattern reversed and the polar layers in register", "domains": "B is A under the operation (a,b,−c) about a cation's site of the cubic fluorite. The tetragonal pattern is the oxygen columns' alternating shift along a.", "route": "As the wall moves, the threefold oxygens pass through the cations' plane, into the next tetrahedron along c.", "defect": "a vacancy of O, with a charge of +2", "site": "at (0.25, 0.75, 0.25) of the non-polar parent's cell. The oxygen's site has 3 cation neighbours in A and 3 in B", "method": "Plane-wave PAW DFT at 0 K, with no applied field and no zero-point energy, in our DFT code, whose builds are named with the runs below. The main method is r²SCAN+rVV10, on whose forces the structures were relaxed. The periodic cell has 192 sites and two walls, and is 42 Å long. Its vectors are held at the clean cell's, midway through a step. The defect repeats every 7.2 Å along the wall, one to 51 Å², and every energy is for that area. A uniform background balances its charge, with no correction. Its images make a charged sheet, whose field can attract a wall that is more polarisable than a domain. One wall was put at 6 places, 2.6 Å apart. At each, the defect began on its own site, wherever the switching had carried that, and its diffusion wasn't searched. Deep in a domain the defect lies 10.6 Å or more from either wall. Each time DFT relaxed it, the learned potential PET-MAD then relaxed 11 shaken copies, and DFT tried the lowest other forms that it found, and those from the wall's other places, if any. PET-MAD also relaxed up to 22 starts each time with one nearby oxygen moved by about 1 Å. DFT tried up to three low forms from those, and any like forms from the other places, short of a hop, which lowered none of the structures. Switching carries the defect along, and a wall that leaves it behind wasn't calculated. A wall's stated distance leaves out any slide or lean of under a fifth of a step. At its lowest place, the host's moves and any empty site count from a clean cell whose wall lies only about there, which can shift them by 0.1 Å or more. A climbing elastic band joins each place to the next. It began on the clean wall's path, and on another too where PET-MAD found a lower one from other orders of the moving rows. The values in r²SCAN, PBEsol, LDA and HSE06 are single points on the main method's structures, stretched to each one's own lattice, which tend to agree better than separate relaxations would. Our DFT code's energies are on a shifted 2×2×1 k-mesh, at a cutoff of 540 eV (510 in HSE06). Its search for lower electronic states was on for each of those points, which were closed shells, without spin.", "numerical_checks": "For 55 cases in AlN, GaN and ZnO, a cell of 1.5 or 2 times the area, with longer columns, changed 54 bindings by 0.012 eV on average (7% of their mean size, and 0.15 eV at most, though some under 0.04 eV rose by half or more), and one by 0.22 eV, or 46% (GaN's N vacancy with a charge of +3, which took another form in the wider cell). But the barrier through the defect, less the clean wall's, fell in 46 of the 47 that have one, on average by about 100% of its mean size, and in nine enough to change its sign. For three defects in PbTiO₃, at 2.25 times the area, those two changes were 27% and 87%. For six at HfO₂'s Pbca wall, at twice the area, they were 7% and 104%, and for a charged vacancy the second changed sign. At another of HfO₂'s (010) walls three bindings fell by 8 to 38%, most for a charged vacancy that had held the wall partway through a step. So barriers, and such bindings, hold only for the cell that is named. Other walls of fluorites, and the niobates, hadn't been compared so. In 16 cases VASP's bindings on the same structures differed by 4% on average. Three times as many shaken copies changed none of 15 defects in AlN, HfO₂ and PbTiO₃ by over 1 meV, but shakes can miss a lower form altogether. Only fluorites can have had such starts, and the method says if they did. ", "series": ["The 180° wall on (100), with the tetragonal pattern reversed and the polar layers in register, moving so that the threefold oxygens pass through the cations' plane, into the next tetrahedron along c, in ZrO₂, on its own relaxed lattice, with a defect at (0.25, 0.75, 0.25) of the non-polar parent's cell, in a supercell of 192 sites, changing the defect", "The 180° wall on (100), with the tetragonal pattern reversed and the polar layers in register, moving so that the threefold oxygens pass through the cations' plane, into the next tetrahedron along c, with a vacancy of O, with a charge of +2, at (0.25, 0.75, 0.25) of the non-polar parent's cell, in a supercell of 192 sites, changing the crystal"], "lab_check": "No measured wall energy, barrier or binding energy was found for HfO₂ or ZrO₂, so these values are unchecked. Of the first twelve 180° walls calculated in Hf₀.₅Zr₀.₅O₂, the main method's lowest is the one that is locally Pbca, which is the one that has been imaged (PMC8814215). That is a weak test, since earlier calculations agree. A preprint's line scans find more La at two of HfO₂'s walls than in the domains (arXiv:2603.15041), and our mark, set beforehand, was that La paired with a vacancy binds by over 0.05 eV at more than half of the walls. It does so at four of the six that were calculated, one of them by only 0.07 eV, and the other two give no binding, since the vacancy hops. That too is weak, as it tests only a sign, and our rule for telling a hop was settled after those runs.", "doubts": ["Some of these results are doubtful; see the notes after them."], "frame": "The wall lies in the xy plane, with the domain A above it and B below, and a step moves it upwards, so that B grows. From the non-polar parent, A's cations are shifted against its anions towards +x, and B's towards −x, and at a 90° wall both towards +z as well. A row is a line of atoms along x.", "meanings": "The binding energy is how far the lowest of the wall's places lies below the defect deep in the domain that it prefers. It's about zero or negative for a defect that repels the wall. It's counted from the named site, and another may be far lower even in a domain.", "binding_energy_eV": {"r²SCAN+rVV10": 1.056, "r²SCAN": 1.11, "PBEsol": 1.001, "LDA": 0.956, "HSE06": 1.183}, "energy_deep_in_B_less_that_deep_in_A_eV": {"r²SCAN+rVV10": -0.004, "r²SCAN": 0.0, "PBEsol": -0.002, "LDA": -0.004, "HSE06": 0.001}, "clean_wall's_barrier_eV": {"r²SCAN+rVV10": 0.077, "r²SCAN": 0.071, "PBEsol": 0.086, "LDA": 0.103, "HSE06": 0.079}, "agreement": "The methods agree on the sign of the defect's binding energy to the wall, and span 19% of the largest value.", "as_the_wall_passes": {"states": ["defect deep in A", "wall 5.3 Å below the defect", "top of band 1", "wall 2.7 Å below the defect", "top of band 2", "wall 1.0 Å above the defect", "top of band 3", "wall 3.1 Å above the defect, after a hop", "top of band 4", "wall 7.8 Å above the defect", "defect deep in B"], "energies_eV": {"r²SCAN+rVV10": [0.0, 0.001, 0.121, 0.023, 0.097, -1.059, -0.077, -1.059, 0.145, 0.06, -0.004], "r²SCAN": [0.0, -0.002, 0.112, 0.015, 0.073, -1.11, -0.127, -1.11, 0.133, 0.055, 0.0], "PBEsol": [0.0, -0.002, 0.125, 0.012, 0.085, -1.003, -0.09, -1.001, 0.153, 0.06, -0.002], "LDA": [0.0, 0.005, 0.149, 0.026, 0.114, -0.96, -0.028, -0.958, 0.183, 0.075, -0.004], "HSE06": [0.0, 0.0, 0.124, 0.015, 0.065, -1.183, -0.148, -1.183, 0.143, 0.06, 0.001]}}, "in_r²SCAN+rVV10": {"clean_wall_energy_mJ_per_m2": 232, "single_domain": {"lattice_Å": {"a": 5.271, "b": 5.06, "c": 5.083}, "change_of_polarisation_as_the_wall_passes_by_Berry_phases_µC_per_cm2": 132.8}, "deep_in_A": {"a vacancy of O": {"distances_of_the_nearest_counter_ions_from_the_empty_site_Å": [2.23, 2.27, 2.37, 3.25]}, "furthest_move_of_a_host_atom": "O, by 0.53 Å"}, "deep_in_B": {"a vacancy of O": {"distances_of_the_nearest_counter_ions_from_the_empty_site_Å": [2.22, 2.28, 2.38, 3.26]}, "furthest_move_of_a_host_atom": "O, by 0.54 Å"}, "at_the_lowest_of_the_wall's_places": {"a vacancy of O": {"distances_of_the_nearest_counter_ions_from_the_empty_site_Å": [2.18, 2.22, 2.59, 2.97]}, "furthest_move_of_a_host_atom": "O, by 0.74 Å"}}, "from_the_last_filled_level_to_the_first_empty_one_on_the_k-mesh_deep_in_A_deep_in_B_and_at_the_lowest_place_eV": {"about": "The charged sheet bends the bands across this cell, which can narrow these by 1 eV or more, and in a squat cell its images can widen them. So they're neither the crystal's gap nor a lone defect's level.", "r²SCAN+rVV10": [2.66, 2.41, 3.14], "HSE06": [3.62, 3.36, 4.09], "with_the_walls_and_no_defect": {"r²SCAN+rVV10": 4.28, "HSE06": 5.4}}, "structure_in_r²SCAN+rVV10": {"about": "The atoms within 3.9 Å of the defect at the lowest of the wall's places, in Å from it.", "atoms": ["O 1.488 0.178 -1.062", "Zr -0.165 2.036 0.771", "Zr -0.067 -0.941 -2.013", "O -1.919 0.912 0.987", "O 0.562 0.808 2.236", "O -1.376 -1.911 -0.689", "Zr 2.395 -0.866 0.467", "O 1.118 -1.765 1.773", "O 1.127 -2.399 -0.745", "O -0.705 0.903 -2.539", "Zr -2.831 -0.787 0.435", "O 1.140 2.704 -0.702", "O -1.435 -1.838 1.954", "Zr -0.193 -3.193 0.724", "O 2.992 0.951 1.124", "O -3.036 0.007 -1.491", "Zr -0.159 -0.826 3.354", "O -1.418 3.107 -0.784", "Zr 2.391 1.842 -2.189", "Zr -2.600 1.843 -2.208"]}, "notes_on_the_results": {"doubts": ["In 1 of the 11 states, which are marked below, an atom has entered the vacancy's cage of counter-ions or gone over halfway to its site, or lies over 1.8 Å off the clean wall's path. Their energies include that hop, so no binding, barrier or difference between the domains is given that would rest on them.", "At 3 of its places the flat wall was no minimum, and all or part of it moved with no barrier.", "At its lowest place the wall is partway through a step. Holding it there costs more for a larger area, so the binding depends on the defects' spacing."]}, "run_times": ["r²SCAN+rVV10 relaxation of the unit cell in our DFT code, with starts or steps proposed by the learned potential PET-MAD, and its Berry phases (12 atoms): 42 s on 8 vCPUs (AMD EPYC).", "r²SCAN+rVV10 relaxations and elastic bands of a clean wall in our DFT code, with starts or steps proposed by the learned potential PET-MAD and a rough term for long-range fields (96 atoms): 1,912 s on 16 vCPUs (Intel Xeon).", "r²SCAN+rVV10 single points in our DFT code, with a search for lower electronic states, 3 runs (96 to 192 atoms): 589 to 2,418 s each on 16 vCPUs (Intel Xeon).", "r²SCAN+rVV10 relaxations and elastic bands of the clean wall in the defect's cell, in our DFT code, with starts or steps proposed by the learned potential PET-MAD (192 atoms): 2,374 s on 32 vCPUs (AMD EPYC).", "r²SCAN+rVV10 relaxations of the defect with the wall at one place, in our DFT code, with starts or steps proposed by the learned potential PET-MAD, 8 runs (191 atoms): 343 to 987 s each on 16 vCPUs (Intel Xeon).", "r²SCAN+rVV10 relaxations in our DFT code, where the defect's forms at the wall's places differed, from each other's (191 atoms): 1,180 s on 16 vCPUs (Intel Xeon).", "a search by the learned potential PET-MAD for forms of the defect with one anion moved far, and r²SCAN+rVV10 relaxations in our DFT code of any low ones, 8 runs (191 atoms): 201 to 537 s each on 16 vCPUs (AMD EPYC, Intel Xeon).", "r²SCAN+rVV10 elastic bands of one step of the wall, in our DFT code, with starts or steps proposed by the learned potential PET-MAD, 4 runs (191 atoms): 932 to 4,956 s each on 16 vCPUs (AMD EPYC, Intel Xeon).", "r²SCAN+rVV10 elastic band in our DFT code, repeated with more images, with starts or steps proposed by the learned potential PET-MAD (191 atoms): 3,574 s on 16 vCPUs (Intel Xeon).", "r²SCAN relaxation of the unit cell in our DFT code, with starts or steps proposed by the learned potential PET-MAD, and its Berry phases (12 atoms): 49 s on 8 vCPUs (AMD EPYC).", "r²SCAN single points in our DFT code, with a search for lower electronic states, 2 runs (191 to 192 atoms): 1,275 to 1,286 s each on 16 vCPUs (AMD EPYC, Intel Xeon).", "PBEsol relaxation of the unit cell in our DFT code, with starts or steps proposed by the learned potential PET-MAD, and its Berry phases (12 atoms): 51 s on 8 vCPUs (AMD EPYC).", "PBEsol single points in our DFT code, with a search for lower electronic states, 2 runs (191 to 192 atoms): 203 to 370 s each on 16 vCPUs (AMD EPYC).", "LDA relaxation of the unit cell in our DFT code, with starts or steps proposed by the learned potential PET-MAD, and its Berry phases (12 atoms): 42 s on 8 vCPUs (AMD EPYC).", "LDA single points in our DFT code, with a search for lower electronic states, 2 runs (191 to 192 atoms): 201 to 619 s each on 16 vCPUs (AMD EPYC, Intel Xeon).", "HSE06 relaxation of the unit cell in our DFT code, with starts or steps proposed by the learned potential PET-MAD (12 atoms): 51 s on 8 vCPUs (AMD EPYC).", "HSE06 single points in our DFT code, with a search for lower electronic states, 2 runs (191 to 192 atoms): 3,836 to 7,297 s each on 32 vCPUs (Intel Xeon)."]}